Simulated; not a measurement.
{"formula": "Zr9O2N4", "space_group": "P-3c1", "property": "optical response and colour of a metal", "method": {"name": "r²SCAN", "program": "dft", "known_error": "In our tests on 21 metals, its reflectance near 633 nm missed the measured one by 4 percentage points in the median, but by 19 to 28 in copper, TiN and AuAl₂, and in an earlier test by 38 in VN."}, "notes": ["The spectrum is that of independent particles, without local fields or spin–orbit coupling. The free electrons' damping isn't calculated, but taken as 0.1 eV. The transitions between bands are smeared by 0.1 eV, and their lifetimes, which would smooth peaks and dips, are left out.", "A reflectance is a flat surface's at normal incidence, and the colour is that of its mirror reflection in daylight. They and ε are means over polarisations. The film is free-standing and has that mean ε, and the sunlight is AM1.5G. The sphere is far smaller than the wavelength, and a value for a range is a mean over photon energy.", "The lowest plasmon is taken as the first energy at which ε₁ rises through zero with an ε₂ under 2, or under 5 if that zero is sharp. The strongest peak of energy loss can lie far higher. Over 8 eV ε₁ often grazes zero, so the plasmon can be many eV wide, and another zero could have counted. Its energy hasn't been tested against measurement."], "structure": {"cell": {"a": 5.649, "c": 15.674}, "sites": [["Zr", "6f", 0.3325, 0, 0.25], ["Zr", "12g", 0.0076, 0.344, 0.5828], ["O", "4c", 0, 0, 0.1633], ["N", "4d", "1/3", "2/3", 0.1722], ["N", "4d", "1/3", "2/3", 0.4954]], "relaxed_in": "r²SCAN", "starting_structure": "a calculated one from the Alexandria database"}, "values": {"unscreened_plasma_energy_of_free_electrons_eV": 2.72, "least_unscreened_plasma_energy_over_polarisations_eV": 2.51, "polarisation_of_plasmon_and_onset": "along c", "lowest_plasmon_eV": 13.9, "interband_onset_eV": null, "reflectance_percent": {"450 nm": 41, "550 nm": 43, "633 nm": 49, "650 nm": 50}, "permittivity_at_633_nm": {"ε1": 0.02, "ε2": 15}, "interband_ε2": {"0.5 eV": 41, "0.75 eV": 31, "1 eV": 27, "1.25 eV": 22, "1.5 eV": 21, "2 eV": 14, "3 eV": 11, "5 eV": 8.6}, "colour_CIELAB": {"L*": 72, "a*": 3, "b*": 3, "C*": 4}, "sunlight_absorbed_by_an_opaque_piece_percent": 49, "daylight_through_a_10_nm_film_percent": 33, "width_of_hyperbolic_range_eV": 0.0, "absorption_of_a_small_sphere_in_water_um2_per_um3": {"400 to 700 nm": 17, "700 to 1350 nm": 5.8}, "mean_interband_ε2_from_800_to_2500_nm": 27}, "ground_state": {"method": "r²SCAN", "program": "dft", "energy_above_hull_meV_per_atom": 29, "magnetic_order": "none"}, "notes_on_the_results": {"notes": ["The free electrons' plasma energy is 2.72 eV (2.5 across c and 3.1 along c). The plasmon is given for light polarised along c, where the crystal conducts best. That polarisation's ε₁ first rises through zero at 2.03 eV, but with an ε₂ of 14 that is too damped to count as a plasmon. The lowest zero that is sharp, or has little loss, is the plasmon at 13.90 eV.", "For light polarised along c, the ε₂ of the transitions between bands is already over 1 at 0.3 eV, the lowest energy that is looked at, so no onset is given. A clear window, in which it stays under 1 just above the plasmon, is looked for only where the plasmon lies under 5 eV.", "At 633 nm, by axis, ε is 0.44 + 15i across c and −0.84 + 14i along c.", "The absorption of a small sphere of it in water has no strong, clear peak between 0.5 and 5 eV, but rises to 48 μm² per μm³ by 5 eV. The sphere's plasmon needs ε₁ near −3.5 and a small ε₂.", "From 0.58 eV to 2.02 eV, ε₁ is negative for one polarisation and positive for another, and that is the widest of several such stretches. But to count as hyperbolic it has to be larger in size than ε₂ in both, and no such range is 0.05 eV wide. Within that stretch it comes nearest at 0.92 eV, where ε is 8.8 + 27i across c and −11 + 33i along c."]}, "run_times": {"this_property": ["r²SCAN single point with independent-particle optics (30 atoms, 144 k-points, 223 empty bands): 62 min on 16 vCPUs (AMD EPYC)."]}}